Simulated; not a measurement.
{"series": "Trapped holes in amorphous In–Zn oxide (In:Zn = 5:1)", "what_changes": "the site", "about": "These values are gathered from the members' own records, and the series may have further members that aren't given here. A pair of members is compared in the methods that have both. The methods disagree on it if two put it in opposite orders, each by more than any stated margin, and it's otherwise too close to tell if one is within that margin. Signs are counted likewise. A percentage is null where the mean size is within the margin. Agreement between methods doesn't show that they're right.", "quantities": [{"quantity": "the level (+2/0) from the conduction edge, in eV", "methods_and_checks": ["Plane-wave PAW DFT in our DFT code, in periodic amorphous cells of about 72 metal atoms that a learned potential quenched and r²SCAN relaxed. r²SCAN found the structures, and the hybrids are single points there. DD-PBE0 has 1/ε∞ of exact exchange, and HISS is a double range-separated hybrid. Each site is an O that was chosen for having the largest share of its cell's highest filled level in r²SCAN. \"HSE06, relaxed\" is no single point, but has each structure converged again in HSE06. At each charge DFT relaxed starting structures about the site. Where a first round of those gave a form of the wanted sort, with an even number of electrons, a learned potential proposed more. The lowest form of that sort was taken, which needn't be the lowest in the cell. Where hops were searched, it then settled, step by step, into any lower minimum that it reaches with its charge kept, either over less than 0.2 eV or, if that minimum is no hop away, by a way no higher than its lowest hop. The film wasn't annealed about it. No atom comes or goes, and charge 0 is the perfect film. At +2 two O are bonded, as a peroxide. The first starts lay within about 3.5 Å of the chosen O, and were followed wherever they relaxed to. At +1 one hole is trapped, within 4.2 Å of the chosen O, and may lie on other atoms. A single hole counts as trapped if two atoms have at least 0.45 of its spin in r²SCAN, by Hirshfeld's moments. r²SCAN tends to spread a hole, and to distort the film too little about it. It may find none where a hybrid would, and the hybrids' single points may bind one too weakly. That, or a missed form, would make the correlation energy U too low. So a hole was also relaxed in HSE06 directly, with the metals pushed back from one O near the defect, and the spin set there. It began from r²SCAN's lowest minimum, or from the form with no hole, and r²SCAN's starts may include its result. In \"HSE06, relaxed\", levels and comparisons between sites take the lower of the two forms, unless that hole went over 4.2 Å away. Where it's over 0.1 eV the lower, those comparisons leave out the other methods' values that involve this charge, as a film's means always do. They leave out those values in every method where HSE06's hole didn't stay at the defect, and r²SCAN's lies over 0.2 eV above one that spread or went elsewhere. A formation energy has the Fermi level at the same method's conduction edge and has Kumagai and Oba's correction for a charge's images. A level (q/q′) is the Fermi level at which those charges' lowest forms tie. Unless they say otherwise, levels are counted from the same method's conduction edge in the perfect cell, with its atoms at rest, so a positive one is in the band. The valence edge is that cell's highest filled level, and a level under it means that the holes would rather be in the band. Two charges' forms may lie at different places, and what is calculated from both then includes the energy of that move. A site that has no such form, as one that traps nothing, has no value. At 30 sites of ten such defects in three compositions, r²SCAN's search was repeated with up to twice the starts and other random shakes. Of their 55 forms, 51 kept their energy within 0.05 eV. The other four differed by 0.3 to 0.5 eV (20 to 35% of r²SCAN's mean gap), two each way, so a search can miss a lower form. In cells four times as large, relaxed again in r²SCAN at the lower cutoff and with no new search, 55 formation energies moved by 0.13 eV, and 39 levels by 0.12 (root mean squares; both about 9% of that gap). Those of charged added O, of two holes and of two trapped electrons moved by up to 0.5. One lone hole spread further there. At the same structures, 16 r²SCAN levels differed in VASP by 0.04 eV, and 47 formation energies by 0.08 (root mean squares; 3 and 6% of that gap). From each method's conduction edge, 27 two-electron levels of added O, and of N, F or Cl in an O's place, lay on average 0.60 eV higher in r²SCAN than in the RPA with G₀W₀'s edge, and 0.42 higher in HSE06 (20 and 14% of G₀W₀'s gap). DD-PBE0's and HISS's differed from the RPA's by 2 and 4% of it (root mean squares). No energy or level of this defect in an amorphous film was compared with a measurement, so those and their trends with composition are unchecked. We found no sound measured energy of a peroxide of In, Ga or Zn. In crystals, the enthalpies of making Li₂O₂, SrO₂ and BaO₂ from their metals' oxides and O₂ were compared with measured ones, at 298 K and with r²SCAN's harmonic modes. HSE06's were too high by 0.29 eV for each added O (a root mean square; 49% of their size), which misses our bar of 0.2 eV, DD-PBE0's by 49%, HISS's by 41% and r²SCAN's by 27%. HSE06's changes between metals were off by 17% of the measured changes, within our bar of 50%. In crystalline β-Ga₂O₃ a spin resonance is put down to a hole that traps itself on one O, though that is disputed. r²SCAN's search found none there, which is a miss. HSE06's direct relaxation was added after that, and so doesn't count, but traps one, with its level 0.14 eV (3% of the gap) over the valence edge. HSE06's gap of amorphous InGaZnO₄ is 21% under measured ones, and DD-PBE0's and HISS's are 8 to 9% over."], "members": [{"member": "cell 1, site 165", "note": "Its defect led to a lower form of the cell.", "r²SCAN": -1.0, "HSE06": -1.09, "DD-PBE0": -1.38, "HISS": -1.54, "HSE06, relaxed": -1.13}, {"member": "cell 2, site 102", "r²SCAN": -0.99, "HSE06": -1.1, "DD-PBE0": -1.39, "HISS": -1.53, "HSE06, relaxed": -1.16}, {"member": "cell 3, site 150", "r²SCAN": -0.99, "HSE06": -1.12, "DD-PBE0": -1.4, "HISS": -1.62, "HSE06, relaxed": -1.15}, {"member": "cell 4, site 144", "r²SCAN": -0.88, "HSE06": -0.94, "DD-PBE0": -1.22, "HISS": -1.33, "HSE06, relaxed": -0.96}, {"member": "cell 5, site 169", "r²SCAN": -0.85, "HSE06": -0.92, "DD-PBE0": -1.2, "HISS": -1.3, "HSE06, relaxed": -0.96}, {"member": "cell 6, site 100", "r²SCAN": -0.72, "HSE06": -0.9, "DD-PBE0": -1.18, "HISS": -1.43, "HSE06, relaxed": -0.92}, {"member": "cell 7, site 152", "note": "Its defect led to a lower form of the cell.", "r²SCAN": -0.34, "HSE06": -0.36, "DD-PBE0": -0.64, "HISS": -0.73, "HSE06, relaxed": -0.4}], "agreement": {"margin": 0.05, "all methods": {"on_each_member's_sign": {"agree": 7, "disagree": 0}, "on_each_pair's_order": {"agree": 15, "disagree": 2, "too_close_to_tell": 4}}, "HSE06 against r²SCAN": {"on_each_member's_sign": {"agree": 7, "disagree": 0}, "on_each_pair's_order": {"agree": 15, "disagree": 0, "too_close_to_tell": 6}, "mean_difference": -0.0943, "mean_absolute_difference_as_percent_of_the_mean_size": 11.4, "mean_absolute_difference_in_changes_between_members_as_percent_of_their_mean_size": 24.8}, "DD-PBE0 against r²SCAN": {"on_each_member's_sign": {"agree": 7, "disagree": 0}, "on_each_pair's_order": {"agree": 15, "disagree": 0, "too_close_to_tell": 6}, "mean_difference": -0.377, "mean_absolute_difference_as_percent_of_the_mean_size": 45.8, "mean_absolute_difference_in_changes_between_members_as_percent_of_their_mean_size": 25.2}, "HISS against r²SCAN": {"on_each_member's_sign": {"agree": 7, "disagree": 0}, "on_each_pair's_order": {"agree": 15, "disagree": 2, "too_close_to_tell": 4}, "mean_difference": -0.53, "mean_absolute_difference_as_percent_of_the_mean_size": 64.3, "mean_absolute_difference_in_changes_between_members_as_percent_of_their_mean_size": 53.0}, "HSE06, relaxed against r²SCAN": {"on_each_member's_sign": {"agree": 7, "disagree": 0}, "on_each_pair's_order": {"agree": 15, "disagree": 0, "too_close_to_tell": 6}, "mean_difference": -0.13, "mean_absolute_difference_as_percent_of_the_mean_size": 15.8, "mean_absolute_difference_in_changes_between_members_as_percent_of_their_mean_size": 24.4}}}, {"quantity": "the level (+2/+1) from the conduction edge, in eV", "methods_and_checks": ["Plane-wave PAW DFT in our DFT code, in periodic amorphous cells of about 72 metal atoms that a learned potential quenched and r²SCAN relaxed. r²SCAN found the structures, and the hybrids are single points there. DD-PBE0 has 1/ε∞ of exact exchange, and HISS is a double range-separated hybrid. Each site is an O that was chosen for having the largest share of its cell's highest filled level in r²SCAN. \"HSE06, relaxed\" is no single point, but has each structure converged again in HSE06. At each charge DFT relaxed starting structures about the site. Where a first round of those gave a form of the wanted sort, with an even number of electrons, a learned potential proposed more. The lowest form of that sort was taken, which needn't be the lowest in the cell. Where hops were searched, it then settled, step by step, into any lower minimum that it reaches with its charge kept, either over less than 0.2 eV or, if that minimum is no hop away, by a way no higher than its lowest hop. The film wasn't annealed about it. No atom comes or goes, and charge 0 is the perfect film. At +2 two O are bonded, as a peroxide. The first starts lay within about 3.5 Å of the chosen O, and were followed wherever they relaxed to. At +1 one hole is trapped, within 4.2 Å of the chosen O, and may lie on other atoms. A single hole counts as trapped if two atoms have at least 0.45 of its spin in r²SCAN, by Hirshfeld's moments. r²SCAN tends to spread a hole, and to distort the film too little about it. It may find none where a hybrid would, and the hybrids' single points may bind one too weakly. That, or a missed form, would make the correlation energy U too low. So a hole was also relaxed in HSE06 directly, with the metals pushed back from one O near the defect, and the spin set there. It began from r²SCAN's lowest minimum, or from the form with no hole, and r²SCAN's starts may include its result. In \"HSE06, relaxed\", levels and comparisons between sites take the lower of the two forms, unless that hole went over 4.2 Å away. Where it's over 0.1 eV the lower, those comparisons leave out the other methods' values that involve this charge, as a film's means always do. They leave out those values in every method where HSE06's hole didn't stay at the defect, and r²SCAN's lies over 0.2 eV above one that spread or went elsewhere. A formation energy has the Fermi level at the same method's conduction edge and has Kumagai and Oba's correction for a charge's images. A level (q/q′) is the Fermi level at which those charges' lowest forms tie. Unless they say otherwise, levels are counted from the same method's conduction edge in the perfect cell, with its atoms at rest, so a positive one is in the band. The valence edge is that cell's highest filled level, and a level under it means that the holes would rather be in the band. Two charges' forms may lie at different places, and what is calculated from both then includes the energy of that move. A site that has no such form, as one that traps nothing, has no value. At 30 sites of ten such defects in three compositions, r²SCAN's search was repeated with up to twice the starts and other random shakes. Of their 55 forms, 51 kept their energy within 0.05 eV. The other four differed by 0.3 to 0.5 eV (20 to 35% of r²SCAN's mean gap), two each way, so a search can miss a lower form. In cells four times as large, relaxed again in r²SCAN at the lower cutoff and with no new search, 55 formation energies moved by 0.13 eV, and 39 levels by 0.12 (root mean squares; both about 9% of that gap). Those of charged added O, of two holes and of two trapped electrons moved by up to 0.5. One lone hole spread further there. At the same structures, 16 r²SCAN levels differed in VASP by 0.04 eV, and 47 formation energies by 0.08 (root mean squares; 3 and 6% of that gap). From each method's conduction edge, 27 two-electron levels of added O, and of N, F or Cl in an O's place, lay on average 0.60 eV higher in r²SCAN than in the RPA with G₀W₀'s edge, and 0.42 higher in HSE06 (20 and 14% of G₀W₀'s gap). DD-PBE0's and HISS's differed from the RPA's by 2 and 4% of it (root mean squares). No energy or level of this defect in an amorphous film was compared with a measurement, so those and their trends with composition are unchecked. We found no sound measured energy of a peroxide of In, Ga or Zn. In crystals, the enthalpies of making Li₂O₂, SrO₂ and BaO₂ from their metals' oxides and O₂ were compared with measured ones, at 298 K and with r²SCAN's harmonic modes. HSE06's were too high by 0.29 eV for each added O (a root mean square; 49% of their size), which misses our bar of 0.2 eV, DD-PBE0's by 49%, HISS's by 41% and r²SCAN's by 27%. HSE06's changes between metals were off by 17% of the measured changes, within our bar of 50%. In crystalline β-Ga₂O₃ a spin resonance is put down to a hole that traps itself on one O, though that is disputed. r²SCAN's search found none there, which is a miss. HSE06's direct relaxation was added after that, and so doesn't count, but traps one, with its level 0.14 eV (3% of the gap) over the valence edge. HSE06's gap of amorphous InGaZnO₄ is 21% under measured ones, and DD-PBE0's and HISS's are 8 to 9% over."], "members": [{"member": "cell 1, site 165", "note": "Its defect led to a lower form of the cell. Its charges' forms lie 3.5 Å apart.", "r²SCAN": -0.93, "HSE06": -0.84, "DD-PBE0": -1.12, "HISS": -1.29, "HSE06, relaxed": -0.87}, {"member": "cell 2, site 102", "r²SCAN": -1.06, "HSE06": -0.88, "DD-PBE0": -1.16, "HISS": -1.24, "HSE06, relaxed": -0.97}, {"member": "cell 3, site 150", "HSE06, relaxed": -0.75}, {"member": "cell 4, site 144", "r²SCAN": -1.0, "HSE06": -0.61, "DD-PBE0": -0.89, "HISS": -0.83, "HSE06, relaxed": -0.67}, {"member": "cell 5, site 169", "r²SCAN": -0.91, "HSE06": -0.47, "DD-PBE0": -0.74, "HISS": -0.6, "HSE06, relaxed": -0.71}, {"member": "cell 6, site 100", "r²SCAN": -0.52, "HSE06": -0.44, "DD-PBE0": -0.72, "HISS": -0.93, "HSE06, relaxed": -0.51}, {"member": "cell 7, site 152", "note": "Its defect led to a lower form of the cell. Its charges' forms lie 3.6 Å apart.", "HSE06, relaxed": 0.94}], "agreement": {"margin": 0.05, "all methods": {"on_each_member's_sign": {"agree": 5, "disagree": 0}, "on_each_pair's_order": {"agree": 4, "disagree": 3, "too_close_to_tell": 3}}, "r²SCAN against HSE06, relaxed": {"on_each_member's_sign": {"agree": 5, "disagree": 0}, "on_each_pair's_order": {"agree": 7, "disagree": 1, "too_close_to_tell": 2}, "mean_difference": -0.138, "mean_absolute_difference_as_percent_of_the_mean_size": 18.5, "mean_absolute_difference_in_changes_between_members_as_percent_of_their_mean_size": 69.6}, "HSE06 against HSE06, relaxed": {"on_each_member's_sign": {"agree": 5, "disagree": 0}, "on_each_pair's_order": {"agree": 7, "disagree": 0, "too_close_to_tell": 3}, "mean_difference": 0.098, "mean_absolute_difference_as_percent_of_the_mean_size": 13.1, "mean_absolute_difference_in_changes_between_members_as_percent_of_their_mean_size": 40.2}, "DD-PBE0 against HSE06, relaxed": {"on_each_member's_sign": {"agree": 5, "disagree": 0}, "on_each_pair's_order": {"agree": 7, "disagree": 0, "too_close_to_tell": 3}, "mean_difference": -0.18, "mean_absolute_difference_as_percent_of_the_mean_size": 24.1, "mean_absolute_difference_in_changes_between_members_as_percent_of_their_mean_size": 42.0}, "HISS against HSE06, relaxed": {"on_each_member's_sign": {"agree": 5, "disagree": 0}, "on_each_pair's_order": {"agree": 6, "disagree": 2, "too_close_to_tell": 2}, "mean_difference": -0.232, "mean_absolute_difference_as_percent_of_the_mean_size": 37.0, "mean_absolute_difference_in_changes_between_members_as_percent_of_their_mean_size": 117.9}}}, {"quantity": "the level (+1/0) from the conduction edge, in eV", "methods_and_checks": ["Plane-wave PAW DFT in our DFT code, in periodic amorphous cells of about 72 metal atoms that a learned potential quenched and r²SCAN relaxed. r²SCAN found the structures, and the hybrids are single points there. DD-PBE0 has 1/ε∞ of exact exchange, and HISS is a double range-separated hybrid. Each site is an O that was chosen for having the largest share of its cell's highest filled level in r²SCAN. \"HSE06, relaxed\" is no single point, but has each structure converged again in HSE06. At each charge DFT relaxed starting structures about the site. Where a first round of those gave a form of the wanted sort, with an even number of electrons, a learned potential proposed more. The lowest form of that sort was taken, which needn't be the lowest in the cell. Where hops were searched, it then settled, step by step, into any lower minimum that it reaches with its charge kept, either over less than 0.2 eV or, if that minimum is no hop away, by a way no higher than its lowest hop. The film wasn't annealed about it. No atom comes or goes, and charge 0 is the perfect film. At +2 two O are bonded, as a peroxide. The first starts lay within about 3.5 Å of the chosen O, and were followed wherever they relaxed to. At +1 one hole is trapped, within 4.2 Å of the chosen O, and may lie on other atoms. A single hole counts as trapped if two atoms have at least 0.45 of its spin in r²SCAN, by Hirshfeld's moments. r²SCAN tends to spread a hole, and to distort the film too little about it. It may find none where a hybrid would, and the hybrids' single points may bind one too weakly. That, or a missed form, would make the correlation energy U too low. So a hole was also relaxed in HSE06 directly, with the metals pushed back from one O near the defect, and the spin set there. It began from r²SCAN's lowest minimum, or from the form with no hole, and r²SCAN's starts may include its result. In \"HSE06, relaxed\", levels and comparisons between sites take the lower of the two forms, unless that hole went over 4.2 Å away. Where it's over 0.1 eV the lower, those comparisons leave out the other methods' values that involve this charge, as a film's means always do. They leave out those values in every method where HSE06's hole didn't stay at the defect, and r²SCAN's lies over 0.2 eV above one that spread or went elsewhere. A formation energy has the Fermi level at the same method's conduction edge and has Kumagai and Oba's correction for a charge's images. A level (q/q′) is the Fermi level at which those charges' lowest forms tie. Unless they say otherwise, levels are counted from the same method's conduction edge in the perfect cell, with its atoms at rest, so a positive one is in the band. The valence edge is that cell's highest filled level, and a level under it means that the holes would rather be in the band. Two charges' forms may lie at different places, and what is calculated from both then includes the energy of that move. A site that has no such form, as one that traps nothing, has no value. At 30 sites of ten such defects in three compositions, r²SCAN's search was repeated with up to twice the starts and other random shakes. Of their 55 forms, 51 kept their energy within 0.05 eV. The other four differed by 0.3 to 0.5 eV (20 to 35% of r²SCAN's mean gap), two each way, so a search can miss a lower form. In cells four times as large, relaxed again in r²SCAN at the lower cutoff and with no new search, 55 formation energies moved by 0.13 eV, and 39 levels by 0.12 (root mean squares; both about 9% of that gap). Those of charged added O, of two holes and of two trapped electrons moved by up to 0.5. One lone hole spread further there. At the same structures, 16 r²SCAN levels differed in VASP by 0.04 eV, and 47 formation energies by 0.08 (root mean squares; 3 and 6% of that gap). From each method's conduction edge, 27 two-electron levels of added O, and of N, F or Cl in an O's place, lay on average 0.60 eV higher in r²SCAN than in the RPA with G₀W₀'s edge, and 0.42 higher in HSE06 (20 and 14% of G₀W₀'s gap). DD-PBE0's and HISS's differed from the RPA's by 2 and 4% of it (root mean squares). No energy or level of this defect in an amorphous film was compared with a measurement, so those and their trends with composition are unchecked. We found no sound measured energy of a peroxide of In, Ga or Zn. In crystals, the enthalpies of making Li₂O₂, SrO₂ and BaO₂ from their metals' oxides and O₂ were compared with measured ones, at 298 K and with r²SCAN's harmonic modes. HSE06's were too high by 0.29 eV for each added O (a root mean square; 49% of their size), which misses our bar of 0.2 eV, DD-PBE0's by 49%, HISS's by 41% and r²SCAN's by 27%. HSE06's changes between metals were off by 17% of the measured changes, within our bar of 50%. In crystalline β-Ga₂O₃ a spin resonance is put down to a hole that traps itself on one O, though that is disputed. r²SCAN's search found none there, which is a miss. HSE06's direct relaxation was added after that, and so doesn't count, but traps one, with its level 0.14 eV (3% of the gap) over the valence edge. HSE06's gap of amorphous InGaZnO₄ is 21% under measured ones, and DD-PBE0's and HISS's are 8 to 9% over."], "members": [{"member": "cell 1, site 165", "note": "Its defect led to a lower form of the cell.", "r²SCAN": -1.07, "HSE06": -1.35, "DD-PBE0": -1.63, "HISS": -1.79, "HSE06, relaxed": -1.38}, {"member": "cell 2, site 102", "r²SCAN": -0.92, "HSE06": -1.33, "DD-PBE0": -1.61, "HISS": -1.82, "HSE06, relaxed": -1.34}, {"member": "cell 3, site 150", "HSE06, relaxed": -1.55}, {"member": "cell 4, site 144", "r²SCAN": -0.77, "HSE06": -1.27, "DD-PBE0": -1.55, "HISS": -1.82, "HSE06, relaxed": -1.26}, {"member": "cell 5, site 169", "r²SCAN": -0.78, "HSE06": -1.37, "DD-PBE0": -1.67, "HISS": -2.0, "HSE06, relaxed": -1.2}, {"member": "cell 6, site 100", "r²SCAN": -0.93, "HSE06": -1.36, "DD-PBE0": -1.64, "HISS": -1.94, "HSE06, relaxed": -1.34}, {"member": "cell 7, site 152", "note": "Its defect led to a lower form of the cell.", "HSE06, relaxed": -1.75}], "agreement": {"margin": 0.05, "all methods": {"on_each_member's_sign": {"agree": 5, "disagree": 0}, "on_each_pair's_order": {"agree": 1, "disagree": 5, "too_close_to_tell": 4}}, "r²SCAN against HSE06, relaxed": {"on_each_member's_sign": {"agree": 5, "disagree": 0}, "on_each_pair's_order": {"agree": 6, "disagree": 0, "too_close_to_tell": 4}, "mean_difference": 0.41, "mean_absolute_difference_as_percent_of_the_mean_size": 31.4, "mean_absolute_difference_in_changes_between_members_as_percent_of_their_mean_size": 84.1}, "HSE06 against HSE06, relaxed": {"on_each_member's_sign": {"agree": 5, "disagree": 0}, "on_each_pair's_order": {"agree": 3, "disagree": 1, "too_close_to_tell": 6}, "mean_difference": -0.032, "mean_absolute_difference_as_percent_of_the_mean_size": 3.7, "mean_absolute_difference_in_changes_between_members_as_percent_of_their_mean_size": 97.7}, "DD-PBE0 against HSE06, relaxed": {"on_each_member's_sign": {"agree": 5, "disagree": 0}, "on_each_pair's_order": {"agree": 3, "disagree": 2, "too_close_to_tell": 5}, "mean_difference": -0.316, "mean_absolute_difference_as_percent_of_the_mean_size": 24.2, "mean_absolute_difference_in_changes_between_members_as_percent_of_their_mean_size": 106.8}, "HISS against HSE06, relaxed": {"on_each_member's_sign": {"agree": 5, "disagree": 0}, "on_each_pair's_order": {"agree": 1, "disagree": 4, "too_close_to_tell": 5}, "mean_difference": -0.57, "mean_absolute_difference_as_percent_of_the_mean_size": 43.7, "mean_absolute_difference_in_changes_between_members_as_percent_of_their_mean_size": 204.5}}}, {"quantity": "the level (+2/0) over the valence edge, in eV", "methods_and_checks": ["Plane-wave PAW DFT in our DFT code, in periodic amorphous cells of about 72 metal atoms that a learned potential quenched and r²SCAN relaxed. r²SCAN found the structures, and the hybrids are single points there. DD-PBE0 has 1/ε∞ of exact exchange, and HISS is a double range-separated hybrid. Each site is an O that was chosen for having the largest share of its cell's highest filled level in r²SCAN. \"HSE06, relaxed\" is no single point, but has each structure converged again in HSE06. At each charge DFT relaxed starting structures about the site. Where a first round of those gave a form of the wanted sort, with an even number of electrons, a learned potential proposed more. The lowest form of that sort was taken, which needn't be the lowest in the cell. Where hops were searched, it then settled, step by step, into any lower minimum that it reaches with its charge kept, either over less than 0.2 eV or, if that minimum is no hop away, by a way no higher than its lowest hop. The film wasn't annealed about it. No atom comes or goes, and charge 0 is the perfect film. At +2 two O are bonded, as a peroxide. The first starts lay within about 3.5 Å of the chosen O, and were followed wherever they relaxed to. At +1 one hole is trapped, within 4.2 Å of the chosen O, and may lie on other atoms. A single hole counts as trapped if two atoms have at least 0.45 of its spin in r²SCAN, by Hirshfeld's moments. r²SCAN tends to spread a hole, and to distort the film too little about it. It may find none where a hybrid would, and the hybrids' single points may bind one too weakly. That, or a missed form, would make the correlation energy U too low. So a hole was also relaxed in HSE06 directly, with the metals pushed back from one O near the defect, and the spin set there. It began from r²SCAN's lowest minimum, or from the form with no hole, and r²SCAN's starts may include its result. In \"HSE06, relaxed\", levels and comparisons between sites take the lower of the two forms, unless that hole went over 4.2 Å away. Where it's over 0.1 eV the lower, those comparisons leave out the other methods' values that involve this charge, as a film's means always do. They leave out those values in every method where HSE06's hole didn't stay at the defect, and r²SCAN's lies over 0.2 eV above one that spread or went elsewhere. A formation energy has the Fermi level at the same method's conduction edge and has Kumagai and Oba's correction for a charge's images. A level (q/q′) is the Fermi level at which those charges' lowest forms tie. Unless they say otherwise, levels are counted from the same method's conduction edge in the perfect cell, with its atoms at rest, so a positive one is in the band. The valence edge is that cell's highest filled level, and a level under it means that the holes would rather be in the band. Two charges' forms may lie at different places, and what is calculated from both then includes the energy of that move. A site that has no such form, as one that traps nothing, has no value. At 30 sites of ten such defects in three compositions, r²SCAN's search was repeated with up to twice the starts and other random shakes. Of their 55 forms, 51 kept their energy within 0.05 eV. The other four differed by 0.3 to 0.5 eV (20 to 35% of r²SCAN's mean gap), two each way, so a search can miss a lower form. In cells four times as large, relaxed again in r²SCAN at the lower cutoff and with no new search, 55 formation energies moved by 0.13 eV, and 39 levels by 0.12 (root mean squares; both about 9% of that gap). Those of charged added O, of two holes and of two trapped electrons moved by up to 0.5. One lone hole spread further there. At the same structures, 16 r²SCAN levels differed in VASP by 0.04 eV, and 47 formation energies by 0.08 (root mean squares; 3 and 6% of that gap). From each method's conduction edge, 27 two-electron levels of added O, and of N, F or Cl in an O's place, lay on average 0.60 eV higher in r²SCAN than in the RPA with G₀W₀'s edge, and 0.42 higher in HSE06 (20 and 14% of G₀W₀'s gap). DD-PBE0's and HISS's differed from the RPA's by 2 and 4% of it (root mean squares). No energy or level of this defect in an amorphous film was compared with a measurement, so those and their trends with composition are unchecked. We found no sound measured energy of a peroxide of In, Ga or Zn. In crystals, the enthalpies of making Li₂O₂, SrO₂ and BaO₂ from their metals' oxides and O₂ were compared with measured ones, at 298 K and with r²SCAN's harmonic modes. HSE06's were too high by 0.29 eV for each added O (a root mean square; 49% of their size), which misses our bar of 0.2 eV, DD-PBE0's by 49%, HISS's by 41% and r²SCAN's by 27%. HSE06's changes between metals were off by 17% of the measured changes, within our bar of 50%. In crystalline β-Ga₂O₃ a spin resonance is put down to a hole that traps itself on one O, though that is disputed. r²SCAN's search found none there, which is a miss. HSE06's direct relaxation was added after that, and so doesn't count, but traps one, with its level 0.14 eV (3% of the gap) over the valence edge. HSE06's gap of amorphous InGaZnO₄ is 21% under measured ones, and DD-PBE0's and HISS's are 8 to 9% over."], "members": [{"member": "cell 1, site 165", "note": "Its defect led to a lower form of the cell.", "r²SCAN": 0.03, "HSE06": 0.93, "DD-PBE0": 1.28, "HISS": 1.37, "HSE06, relaxed": 0.98}, {"member": "cell 2, site 102", "r²SCAN": -0.1, "HSE06": 0.81, "DD-PBE0": 1.15, "HISS": 1.28, "HSE06, relaxed": 0.83}, {"member": "cell 3, site 150", "r²SCAN": -0.05, "HSE06": 0.79, "DD-PBE0": 1.14, "HISS": 1.18, "HSE06, relaxed": 0.85}, {"member": "cell 4, site 144", "r²SCAN": -0.13, "HSE06": 0.82, "DD-PBE0": 1.16, "HISS": 1.31, "HSE06, relaxed": 0.86}, {"member": "cell 5, site 169", "r²SCAN": -0.1, "HSE06": 0.86, "DD-PBE0": 1.21, "HISS": 1.38, "HSE06, relaxed": 0.9}, {"member": "cell 6, site 100", "r²SCAN": 0.3, "HSE06": 1.13, "DD-PBE0": 1.48, "HISS": 1.5, "HSE06, relaxed": 1.2}, {"member": "cell 7, site 152", "note": "Its defect led to a lower form of the cell.", "r²SCAN": 0.59, "HSE06": 1.58, "DD-PBE0": 1.92, "HISS": 2.1, "HSE06, relaxed": 1.61}], "agreement": {"margin": 0.05, "all methods": {"on_each_member's_sign": {"agree": 2, "disagree": 3, "too_close_to_tell": 2}, "on_each_pair's_order": {"agree": 14, "disagree": 1, "too_close_to_tell": 6}}, "HSE06 against r²SCAN": {"on_each_member's_sign": {"agree": 2, "disagree": 3, "too_close_to_tell": 2}, "on_each_pair's_order": {"agree": 15, "disagree": 0, "too_close_to_tell": 6}, "mean_difference": 0.911, "mean_absolute_difference_as_percent_of_the_mean_size": 490.8, "mean_absolute_difference_in_changes_between_members_as_percent_of_their_mean_size": 24.9}, "DD-PBE0 against r²SCAN": {"on_each_member's_sign": {"agree": 2, "disagree": 3, "too_close_to_tell": 2}, "on_each_pair's_order": {"agree": 15, "disagree": 0, "too_close_to_tell": 6}, "mean_difference": 1.26, "mean_absolute_difference_as_percent_of_the_mean_size": 676.9, "mean_absolute_difference_in_changes_between_members_as_percent_of_their_mean_size": 23.6}, "HISS against r²SCAN": {"on_each_member's_sign": {"agree": 2, "disagree": 3, "too_close_to_tell": 2}, "on_each_pair's_order": {"agree": 14, "disagree": 1, "too_close_to_tell": 6}, "mean_difference": 1.37, "mean_absolute_difference_as_percent_of_the_mean_size": 736.9, "mean_absolute_difference_in_changes_between_members_as_percent_of_their_mean_size": 49.5}, "HSE06, relaxed against r²SCAN": {"on_each_member's_sign": {"agree": 2, "disagree": 3, "too_close_to_tell": 2}, "on_each_pair's_order": {"agree": 15, "disagree": 0, "too_close_to_tell": 6}, "mean_difference": 0.956, "mean_absolute_difference_as_percent_of_the_mean_size": 514.6, "mean_absolute_difference_in_changes_between_members_as_percent_of_their_mean_size": 20.1}}}, {"quantity": "the level (+2/+1) over the valence edge, in eV", "methods_and_checks": ["Plane-wave PAW DFT in our DFT code, in periodic amorphous cells of about 72 metal atoms that a learned potential quenched and r²SCAN relaxed. r²SCAN found the structures, and the hybrids are single points there. DD-PBE0 has 1/ε∞ of exact exchange, and HISS is a double range-separated hybrid. Each site is an O that was chosen for having the largest share of its cell's highest filled level in r²SCAN. \"HSE06, relaxed\" is no single point, but has each structure converged again in HSE06. At each charge DFT relaxed starting structures about the site. Where a first round of those gave a form of the wanted sort, with an even number of electrons, a learned potential proposed more. The lowest form of that sort was taken, which needn't be the lowest in the cell. Where hops were searched, it then settled, step by step, into any lower minimum that it reaches with its charge kept, either over less than 0.2 eV or, if that minimum is no hop away, by a way no higher than its lowest hop. The film wasn't annealed about it. No atom comes or goes, and charge 0 is the perfect film. At +2 two O are bonded, as a peroxide. The first starts lay within about 3.5 Å of the chosen O, and were followed wherever they relaxed to. At +1 one hole is trapped, within 4.2 Å of the chosen O, and may lie on other atoms. A single hole counts as trapped if two atoms have at least 0.45 of its spin in r²SCAN, by Hirshfeld's moments. r²SCAN tends to spread a hole, and to distort the film too little about it. It may find none where a hybrid would, and the hybrids' single points may bind one too weakly. That, or a missed form, would make the correlation energy U too low. So a hole was also relaxed in HSE06 directly, with the metals pushed back from one O near the defect, and the spin set there. It began from r²SCAN's lowest minimum, or from the form with no hole, and r²SCAN's starts may include its result. In \"HSE06, relaxed\", levels and comparisons between sites take the lower of the two forms, unless that hole went over 4.2 Å away. Where it's over 0.1 eV the lower, those comparisons leave out the other methods' values that involve this charge, as a film's means always do. They leave out those values in every method where HSE06's hole didn't stay at the defect, and r²SCAN's lies over 0.2 eV above one that spread or went elsewhere. A formation energy has the Fermi level at the same method's conduction edge and has Kumagai and Oba's correction for a charge's images. A level (q/q′) is the Fermi level at which those charges' lowest forms tie. Unless they say otherwise, levels are counted from the same method's conduction edge in the perfect cell, with its atoms at rest, so a positive one is in the band. The valence edge is that cell's highest filled level, and a level under it means that the holes would rather be in the band. Two charges' forms may lie at different places, and what is calculated from both then includes the energy of that move. A site that has no such form, as one that traps nothing, has no value. At 30 sites of ten such defects in three compositions, r²SCAN's search was repeated with up to twice the starts and other random shakes. Of their 55 forms, 51 kept their energy within 0.05 eV. The other four differed by 0.3 to 0.5 eV (20 to 35% of r²SCAN's mean gap), two each way, so a search can miss a lower form. In cells four times as large, relaxed again in r²SCAN at the lower cutoff and with no new search, 55 formation energies moved by 0.13 eV, and 39 levels by 0.12 (root mean squares; both about 9% of that gap). Those of charged added O, of two holes and of two trapped electrons moved by up to 0.5. One lone hole spread further there. At the same structures, 16 r²SCAN levels differed in VASP by 0.04 eV, and 47 formation energies by 0.08 (root mean squares; 3 and 6% of that gap). From each method's conduction edge, 27 two-electron levels of added O, and of N, F or Cl in an O's place, lay on average 0.60 eV higher in r²SCAN than in the RPA with G₀W₀'s edge, and 0.42 higher in HSE06 (20 and 14% of G₀W₀'s gap). DD-PBE0's and HISS's differed from the RPA's by 2 and 4% of it (root mean squares). No energy or level of this defect in an amorphous film was compared with a measurement, so those and their trends with composition are unchecked. We found no sound measured energy of a peroxide of In, Ga or Zn. In crystals, the enthalpies of making Li₂O₂, SrO₂ and BaO₂ from their metals' oxides and O₂ were compared with measured ones, at 298 K and with r²SCAN's harmonic modes. HSE06's were too high by 0.29 eV for each added O (a root mean square; 49% of their size), which misses our bar of 0.2 eV, DD-PBE0's by 49%, HISS's by 41% and r²SCAN's by 27%. HSE06's changes between metals were off by 17% of the measured changes, within our bar of 50%. In crystalline β-Ga₂O₃ a spin resonance is put down to a hole that traps itself on one O, though that is disputed. r²SCAN's search found none there, which is a miss. HSE06's direct relaxation was added after that, and so doesn't count, but traps one, with its level 0.14 eV (3% of the gap) over the valence edge. HSE06's gap of amorphous InGaZnO₄ is 21% under measured ones, and DD-PBE0's and HISS's are 8 to 9% over."], "members": [{"member": "cell 1, site 165", "note": "Its defect led to a lower form of the cell. Its charges' forms lie 3.5 Å apart.", "r²SCAN": 0.1, "HSE06": 1.19, "DD-PBE0": 1.54, "HISS": 1.62, "HSE06, relaxed": 1.23}, {"member": "cell 2, site 102", "r²SCAN": -0.17, "HSE06": 1.03, "DD-PBE0": 1.38, "HISS": 1.57, "HSE06, relaxed": 1.01}, {"member": "cell 3, site 150", "HSE06, relaxed": 1.25}, {"member": "cell 4, site 144", "r²SCAN": -0.25, "HSE06": 1.15, "DD-PBE0": 1.5, "HISS": 1.81, "HSE06, relaxed": 1.15}, {"member": "cell 5, site 169", "r²SCAN": -0.17, "HSE06": 1.32, "DD-PBE0": 1.67, "HISS": 2.08, "HSE06, relaxed": 1.14}, {"member": "cell 6, site 100", "r²SCAN": 0.51, "HSE06": 1.58, "DD-PBE0": 1.94, "HISS": 2.0, "HSE06, relaxed": 1.61}, {"member": "cell 7, site 152", "note": "Its defect led to a lower form of the cell. Its charges' forms lie 3.6 Å apart.", "HSE06, relaxed": 2.95}], "agreement": {"margin": 0.05, "all methods": {"on_each_member's_sign": {"agree": 2, "disagree": 3}, "on_each_pair's_order": {"agree": 3, "disagree": 4, "too_close_to_tell": 3}}, "r²SCAN against HSE06, relaxed": {"on_each_member's_sign": {"agree": 2, "disagree": 3}, "on_each_pair's_order": {"agree": 7, "disagree": 1, "too_close_to_tell": 2}, "mean_difference": -1.22, "mean_absolute_difference_as_percent_of_the_mean_size": 99.7, "mean_absolute_difference_in_changes_between_members_as_percent_of_their_mean_size": 60.5}, "HSE06 against HSE06, relaxed": {"on_each_member's_sign": {"agree": 5, "disagree": 0}, "on_each_pair's_order": {"agree": 7, "disagree": 1, "too_close_to_tell": 2}, "mean_difference": 0.026, "mean_absolute_difference_as_percent_of_the_mean_size": 4.4, "mean_absolute_difference_in_changes_between_members_as_percent_of_their_mean_size": 38.0}, "DD-PBE0 against HSE06, relaxed": {"on_each_member's_sign": {"agree": 5, "disagree": 0}, "on_each_pair's_order": {"agree": 7, "disagree": 1, "too_close_to_tell": 2}, "mean_difference": 0.378, "mean_absolute_difference_as_percent_of_the_mean_size": 30.8, "mean_absolute_difference_in_changes_between_members_as_percent_of_their_mean_size": 37.2}, "HISS against HSE06, relaxed": {"on_each_member's_sign": {"agree": 5, "disagree": 0}, "on_each_pair's_order": {"agree": 5, "disagree": 3, "too_close_to_tell": 2}, "mean_difference": 0.588, "mean_absolute_difference_as_percent_of_the_mean_size": 47.9, "mean_absolute_difference_in_changes_between_members_as_percent_of_their_mean_size": 106.2}}}, {"quantity": "the level (+1/0) over the valence edge, in eV", "methods_and_checks": ["Plane-wave PAW DFT in our DFT code, in periodic amorphous cells of about 72 metal atoms that a learned potential quenched and r²SCAN relaxed. r²SCAN found the structures, and the hybrids are single points there. DD-PBE0 has 1/ε∞ of exact exchange, and HISS is a double range-separated hybrid. Each site is an O that was chosen for having the largest share of its cell's highest filled level in r²SCAN. \"HSE06, relaxed\" is no single point, but has each structure converged again in HSE06. At each charge DFT relaxed starting structures about the site. Where a first round of those gave a form of the wanted sort, with an even number of electrons, a learned potential proposed more. The lowest form of that sort was taken, which needn't be the lowest in the cell. Where hops were searched, it then settled, step by step, into any lower minimum that it reaches with its charge kept, either over less than 0.2 eV or, if that minimum is no hop away, by a way no higher than its lowest hop. The film wasn't annealed about it. No atom comes or goes, and charge 0 is the perfect film. At +2 two O are bonded, as a peroxide. The first starts lay within about 3.5 Å of the chosen O, and were followed wherever they relaxed to. At +1 one hole is trapped, within 4.2 Å of the chosen O, and may lie on other atoms. A single hole counts as trapped if two atoms have at least 0.45 of its spin in r²SCAN, by Hirshfeld's moments. r²SCAN tends to spread a hole, and to distort the film too little about it. It may find none where a hybrid would, and the hybrids' single points may bind one too weakly. That, or a missed form, would make the correlation energy U too low. So a hole was also relaxed in HSE06 directly, with the metals pushed back from one O near the defect, and the spin set there. It began from r²SCAN's lowest minimum, or from the form with no hole, and r²SCAN's starts may include its result. In \"HSE06, relaxed\", levels and comparisons between sites take the lower of the two forms, unless that hole went over 4.2 Å away. Where it's over 0.1 eV the lower, those comparisons leave out the other methods' values that involve this charge, as a film's means always do. They leave out those values in every method where HSE06's hole didn't stay at the defect, and r²SCAN's lies over 0.2 eV above one that spread or went elsewhere. A formation energy has the Fermi level at the same method's conduction edge and has Kumagai and Oba's correction for a charge's images. A level (q/q′) is the Fermi level at which those charges' lowest forms tie. Unless they say otherwise, levels are counted from the same method's conduction edge in the perfect cell, with its atoms at rest, so a positive one is in the band. The valence edge is that cell's highest filled level, and a level under it means that the holes would rather be in the band. Two charges' forms may lie at different places, and what is calculated from both then includes the energy of that move. A site that has no such form, as one that traps nothing, has no value. At 30 sites of ten such defects in three compositions, r²SCAN's search was repeated with up to twice the starts and other random shakes. Of their 55 forms, 51 kept their energy within 0.05 eV. The other four differed by 0.3 to 0.5 eV (20 to 35% of r²SCAN's mean gap), two each way, so a search can miss a lower form. In cells four times as large, relaxed again in r²SCAN at the lower cutoff and with no new search, 55 formation energies moved by 0.13 eV, and 39 levels by 0.12 (root mean squares; both about 9% of that gap). Those of charged added O, of two holes and of two trapped electrons moved by up to 0.5. One lone hole spread further there. At the same structures, 16 r²SCAN levels differed in VASP by 0.04 eV, and 47 formation energies by 0.08 (root mean squares; 3 and 6% of that gap). From each method's conduction edge, 27 two-electron levels of added O, and of N, F or Cl in an O's place, lay on average 0.60 eV higher in r²SCAN than in the RPA with G₀W₀'s edge, and 0.42 higher in HSE06 (20 and 14% of G₀W₀'s gap). DD-PBE0's and HISS's differed from the RPA's by 2 and 4% of it (root mean squares). No energy or level of this defect in an amorphous film was compared with a measurement, so those and their trends with composition are unchecked. We found no sound measured energy of a peroxide of In, Ga or Zn. In crystals, the enthalpies of making Li₂O₂, SrO₂ and BaO₂ from their metals' oxides and O₂ were compared with measured ones, at 298 K and with r²SCAN's harmonic modes. HSE06's were too high by 0.29 eV for each added O (a root mean square; 49% of their size), which misses our bar of 0.2 eV, DD-PBE0's by 49%, HISS's by 41% and r²SCAN's by 27%. HSE06's changes between metals were off by 17% of the measured changes, within our bar of 50%. In crystalline β-Ga₂O₃ a spin resonance is put down to a hole that traps itself on one O, though that is disputed. r²SCAN's search found none there, which is a miss. HSE06's direct relaxation was added after that, and so doesn't count, but traps one, with its level 0.14 eV (3% of the gap) over the valence edge. HSE06's gap of amorphous InGaZnO₄ is 21% under measured ones, and DD-PBE0's and HISS's are 8 to 9% over."], "members": [{"member": "cell 1, site 165", "note": "Its defect led to a lower form of the cell.", "r²SCAN": -0.03, "HSE06": 0.68, "DD-PBE0": 1.03, "HISS": 1.13, "HSE06, relaxed": 0.73}, {"member": "cell 2, site 102", "r²SCAN": -0.03, "HSE06": 0.59, "DD-PBE0": 0.93, "HISS": 0.99, "HSE06, relaxed": 0.65}, {"member": "cell 3, site 150", "HSE06, relaxed": 0.45}, {"member": "cell 4, site 144", "r²SCAN": -0.02, "HSE06": 0.49, "DD-PBE0": 0.83, "HISS": 0.82, "HSE06, relaxed": 0.57}, {"member": "cell 5, site 169", "r²SCAN": -0.04, "HSE06": 0.41, "DD-PBE0": 0.75, "HISS": 0.68, "HSE06, relaxed": 0.65}, {"member": "cell 6, site 100", "r²SCAN": 0.1, "HSE06": 0.67, "DD-PBE0": 1.02, "HISS": 0.99, "HSE06, relaxed": 0.78}, {"member": "cell 7, site 152", "note": "Its defect led to a lower form of the cell.", "HSE06, relaxed": 0.26}], "agreement": {"margin": 0.05, "all methods": {"on_each_member's_sign": {"agree": 1, "disagree": 0, "too_close_to_tell": 4}, "on_each_pair's_order": {"agree": 2, "disagree": 2, "too_close_to_tell": 6}}, "r²SCAN against HSE06, relaxed": {"on_each_member's_sign": {"agree": 1, "disagree": 0, "too_close_to_tell": 4}, "on_each_pair's_order": {"agree": 3, "disagree": 0, "too_close_to_tell": 7}, "mean_difference": -0.68, "mean_absolute_difference_as_percent_of_the_mean_size": 100.6, "mean_absolute_difference_in_changes_between_members_as_percent_of_their_mean_size": 70.0}, "HSE06 against HSE06, relaxed": {"on_each_member's_sign": {"agree": 5, "disagree": 0}, "on_each_pair's_order": {"agree": 7, "disagree": 1, "too_close_to_tell": 2}, "mean_difference": -0.108, "mean_absolute_difference_as_percent_of_the_mean_size": 16.0, "mean_absolute_difference_in_changes_between_members_as_percent_of_their_mean_size": 86.0}, "DD-PBE0 against HSE06, relaxed": {"on_each_member's_sign": {"agree": 5, "disagree": 0}, "on_each_pair's_order": {"agree": 7, "disagree": 1, "too_close_to_tell": 2}, "mean_difference": 0.236, "mean_absolute_difference_as_percent_of_the_mean_size": 34.9, "mean_absolute_difference_in_changes_between_members_as_percent_of_their_mean_size": 88.0}, "HISS against HSE06, relaxed": {"on_each_member's_sign": {"agree": 5, "disagree": 0}, "on_each_pair's_order": {"agree": 6, "disagree": 1, "too_close_to_tell": 3}, "mean_difference": 0.246, "mean_absolute_difference_as_percent_of_the_mean_size": 36.4, "mean_absolute_difference_in_changes_between_members_as_percent_of_their_mean_size": 174.0}}}, {"quantity": "the correlation energy U, which is the second electron's level less the first's, in eV", "methods_and_checks": ["Plane-wave PAW DFT in our DFT code, in periodic amorphous cells of about 72 metal atoms that a learned potential quenched and r²SCAN relaxed. r²SCAN found the structures, and the hybrids are single points there. DD-PBE0 has 1/ε∞ of exact exchange, and HISS is a double range-separated hybrid. Each site is an O that was chosen for having the largest share of its cell's highest filled level in r²SCAN. \"HSE06, relaxed\" is no single point, but has each structure converged again in HSE06. At each charge DFT relaxed starting structures about the site. Where a first round of those gave a form of the wanted sort, with an even number of electrons, a learned potential proposed more. The lowest form of that sort was taken, which needn't be the lowest in the cell. Where hops were searched, it then settled, step by step, into any lower minimum that it reaches with its charge kept, either over less than 0.2 eV or, if that minimum is no hop away, by a way no higher than its lowest hop. The film wasn't annealed about it. No atom comes or goes, and charge 0 is the perfect film. At +2 two O are bonded, as a peroxide. The first starts lay within about 3.5 Å of the chosen O, and were followed wherever they relaxed to. At +1 one hole is trapped, within 4.2 Å of the chosen O, and may lie on other atoms. A single hole counts as trapped if two atoms have at least 0.45 of its spin in r²SCAN, by Hirshfeld's moments. r²SCAN tends to spread a hole, and to distort the film too little about it. It may find none where a hybrid would, and the hybrids' single points may bind one too weakly. That, or a missed form, would make the correlation energy U too low. So a hole was also relaxed in HSE06 directly, with the metals pushed back from one O near the defect, and the spin set there. It began from r²SCAN's lowest minimum, or from the form with no hole, and r²SCAN's starts may include its result. In \"HSE06, relaxed\", levels and comparisons between sites take the lower of the two forms, unless that hole went over 4.2 Å away. Where it's over 0.1 eV the lower, those comparisons leave out the other methods' values that involve this charge, as a film's means always do. They leave out those values in every method where HSE06's hole didn't stay at the defect, and r²SCAN's lies over 0.2 eV above one that spread or went elsewhere. A formation energy has the Fermi level at the same method's conduction edge and has Kumagai and Oba's correction for a charge's images. A level (q/q′) is the Fermi level at which those charges' lowest forms tie. Unless they say otherwise, levels are counted from the same method's conduction edge in the perfect cell, with its atoms at rest, so a positive one is in the band. The valence edge is that cell's highest filled level, and a level under it means that the holes would rather be in the band. Two charges' forms may lie at different places, and what is calculated from both then includes the energy of that move. A site that has no such form, as one that traps nothing, has no value. At 30 sites of ten such defects in three compositions, r²SCAN's search was repeated with up to twice the starts and other random shakes. Of their 55 forms, 51 kept their energy within 0.05 eV. The other four differed by 0.3 to 0.5 eV (20 to 35% of r²SCAN's mean gap), two each way, so a search can miss a lower form. In cells four times as large, relaxed again in r²SCAN at the lower cutoff and with no new search, 55 formation energies moved by 0.13 eV, and 39 levels by 0.12 (root mean squares; both about 9% of that gap). Those of charged added O, of two holes and of two trapped electrons moved by up to 0.5. One lone hole spread further there. At the same structures, 16 r²SCAN levels differed in VASP by 0.04 eV, and 47 formation energies by 0.08 (root mean squares; 3 and 6% of that gap). From each method's conduction edge, 27 two-electron levels of added O, and of N, F or Cl in an O's place, lay on average 0.60 eV higher in r²SCAN than in the RPA with G₀W₀'s edge, and 0.42 higher in HSE06 (20 and 14% of G₀W₀'s gap). DD-PBE0's and HISS's differed from the RPA's by 2 and 4% of it (root mean squares). No energy or level of this defect in an amorphous film was compared with a measurement, so those and their trends with composition are unchecked. We found no sound measured energy of a peroxide of In, Ga or Zn. In crystals, the enthalpies of making Li₂O₂, SrO₂ and BaO₂ from their metals' oxides and O₂ were compared with measured ones, at 298 K and with r²SCAN's harmonic modes. HSE06's were too high by 0.29 eV for each added O (a root mean square; 49% of their size), which misses our bar of 0.2 eV, DD-PBE0's by 49%, HISS's by 41% and r²SCAN's by 27%. HSE06's changes between metals were off by 17% of the measured changes, within our bar of 50%. In crystalline β-Ga₂O₃ a spin resonance is put down to a hole that traps itself on one O, though that is disputed. r²SCAN's search found none there, which is a miss. HSE06's direct relaxation was added after that, and so doesn't count, but traps one, with its level 0.14 eV (3% of the gap) over the valence edge. HSE06's gap of amorphous InGaZnO₄ is 21% under measured ones, and DD-PBE0's and HISS's are 8 to 9% over."], "members": [{"member": "cell 1, site 165", "note": "Its defect led to a lower form of the cell. Its charges' forms lie 3.5 Å apart.", "r²SCAN": -0.13, "HSE06": -0.51, "DD-PBE0": -0.51, "HISS": -0.49, "HSE06, relaxed": -0.5}, {"member": "cell 2, site 102", "r²SCAN": 0.14, "HSE06": -0.44, "DD-PBE0": -0.45, "HISS": -0.58, "HSE06, relaxed": -0.37}, {"member": "cell 3, site 150", "HSE06, relaxed": -0.8}, {"member": "cell 4, site 144", "r²SCAN": 0.23, "HSE06": -0.66, "DD-PBE0": -0.67, "HISS": -0.99, "HSE06, relaxed": -0.58}, {"member": "cell 5, site 169", "r²SCAN": 0.13, "HSE06": -0.91, "DD-PBE0": -0.93, "HISS": -1.4, "HSE06, relaxed": -0.5}, {"member": "cell 6, site 100", "r²SCAN": -0.41, "HSE06": -0.92, "DD-PBE0": -0.92, "HISS": -1.02, "HSE06, relaxed": -0.83}, {"member": "cell 7, site 152", "note": "Its defect led to a lower form of the cell. Its charges' forms lie 3.6 Å apart.", "HSE06, relaxed": -2.69}], "agreement": {"margin": 0.05, "all methods": {"on_each_member's_sign": {"agree": 2, "disagree": 3}, "on_each_pair's_order": {"agree": 2, "disagree": 6, "too_close_to_tell": 2}}, "r²SCAN against HSE06, relaxed": {"on_each_member's_sign": {"agree": 2, "disagree": 3}, "on_each_pair's_order": {"agree": 5, "disagree": 3, "too_close_to_tell": 2}, "mean_difference": 0.548, "mean_absolute_difference_as_percent_of_the_mean_size": 98.6, "mean_absolute_difference_in_changes_between_members_as_percent_of_their_mean_size": 109.0}, "HSE06 against HSE06, relaxed": {"on_each_member's_sign": {"agree": 5, "disagree": 0}, "on_each_pair's_order": {"agree": 7, "disagree": 1, "too_close_to_tell": 2}, "mean_difference": -0.132, "mean_absolute_difference_as_percent_of_the_mean_size": 23.7, "mean_absolute_difference_in_changes_between_members_as_percent_of_their_mean_size": 82.0}, "DD-PBE0 against HSE06, relaxed": {"on_each_member's_sign": {"agree": 5, "disagree": 0}, "on_each_pair's_order": {"agree": 7, "disagree": 1, "too_close_to_tell": 2}, "mean_difference": -0.14, "mean_absolute_difference_as_percent_of_the_mean_size": 25.2, "mean_absolute_difference_in_changes_between_members_as_percent_of_their_mean_size": 85.0}, "HISS against HSE06, relaxed": {"on_each_member's_sign": {"agree": 5, "disagree": 0}, "on_each_pair's_order": {"agree": 5, "disagree": 3, "too_close_to_tell": 2}, "mean_difference": -0.34, "mean_absolute_difference_as_percent_of_the_mean_size": 61.9, "mean_absolute_difference_in_changes_between_members_as_percent_of_their_mean_size": 204.0}}}, {"quantity": "the formation energy at charge +2, in eV", "methods_and_checks": ["Plane-wave PAW DFT in our DFT code, in periodic amorphous cells of about 72 metal atoms that a learned potential quenched and r²SCAN relaxed. r²SCAN found the structures, and the hybrids are single points there. DD-PBE0 has 1/ε∞ of exact exchange, and HISS is a double range-separated hybrid. Each site is an O that was chosen for having the largest share of its cell's highest filled level in r²SCAN. \"HSE06, relaxed\" is no single point, but has each structure converged again in HSE06. At each charge DFT relaxed starting structures about the site. Where a first round of those gave a form of the wanted sort, with an even number of electrons, a learned potential proposed more. The lowest form of that sort was taken, which needn't be the lowest in the cell. Where hops were searched, it then settled, step by step, into any lower minimum that it reaches with its charge kept, either over less than 0.2 eV or, if that minimum is no hop away, by a way no higher than its lowest hop. The film wasn't annealed about it. No atom comes or goes, and charge 0 is the perfect film. At +2 two O are bonded, as a peroxide. The first starts lay within about 3.5 Å of the chosen O, and were followed wherever they relaxed to. At +1 one hole is trapped, within 4.2 Å of the chosen O, and may lie on other atoms. A single hole counts as trapped if two atoms have at least 0.45 of its spin in r²SCAN, by Hirshfeld's moments. r²SCAN tends to spread a hole, and to distort the film too little about it. It may find none where a hybrid would, and the hybrids' single points may bind one too weakly. That, or a missed form, would make the correlation energy U too low. So a hole was also relaxed in HSE06 directly, with the metals pushed back from one O near the defect, and the spin set there. It began from r²SCAN's lowest minimum, or from the form with no hole, and r²SCAN's starts may include its result. In \"HSE06, relaxed\", levels and comparisons between sites take the lower of the two forms, unless that hole went over 4.2 Å away. Where it's over 0.1 eV the lower, those comparisons leave out the other methods' values that involve this charge, as a film's means always do. They leave out those values in every method where HSE06's hole didn't stay at the defect, and r²SCAN's lies over 0.2 eV above one that spread or went elsewhere. A formation energy has the Fermi level at the same method's conduction edge and has Kumagai and Oba's correction for a charge's images. A level (q/q′) is the Fermi level at which those charges' lowest forms tie. Unless they say otherwise, levels are counted from the same method's conduction edge in the perfect cell, with its atoms at rest, so a positive one is in the band. The valence edge is that cell's highest filled level, and a level under it means that the holes would rather be in the band. Two charges' forms may lie at different places, and what is calculated from both then includes the energy of that move. A site that has no such form, as one that traps nothing, has no value. At 30 sites of ten such defects in three compositions, r²SCAN's search was repeated with up to twice the starts and other random shakes. Of their 55 forms, 51 kept their energy within 0.05 eV. The other four differed by 0.3 to 0.5 eV (20 to 35% of r²SCAN's mean gap), two each way, so a search can miss a lower form. In cells four times as large, relaxed again in r²SCAN at the lower cutoff and with no new search, 55 formation energies moved by 0.13 eV, and 39 levels by 0.12 (root mean squares; both about 9% of that gap). Those of charged added O, of two holes and of two trapped electrons moved by up to 0.5. One lone hole spread further there. At the same structures, 16 r²SCAN levels differed in VASP by 0.04 eV, and 47 formation energies by 0.08 (root mean squares; 3 and 6% of that gap). From each method's conduction edge, 27 two-electron levels of added O, and of N, F or Cl in an O's place, lay on average 0.60 eV higher in r²SCAN than in the RPA with G₀W₀'s edge, and 0.42 higher in HSE06 (20 and 14% of G₀W₀'s gap). DD-PBE0's and HISS's differed from the RPA's by 2 and 4% of it (root mean squares). No energy or level of this defect in an amorphous film was compared with a measurement, so those and their trends with composition are unchecked. We found no sound measured energy of a peroxide of In, Ga or Zn. In crystals, the enthalpies of making Li₂O₂, SrO₂ and BaO₂ from their metals' oxides and O₂ were compared with measured ones, at 298 K and with r²SCAN's harmonic modes. HSE06's were too high by 0.29 eV for each added O (a root mean square; 49% of their size), which misses our bar of 0.2 eV, DD-PBE0's by 49%, HISS's by 41% and r²SCAN's by 27%. HSE06's changes between metals were off by 17% of the measured changes, within our bar of 50%. In crystalline β-Ga₂O₃ a spin resonance is put down to a hole that traps itself on one O, though that is disputed. r²SCAN's search found none there, which is a miss. HSE06's direct relaxation was added after that, and so doesn't count, but traps one, with its level 0.14 eV (3% of the gap) over the valence edge. HSE06's gap of amorphous InGaZnO₄ is 21% under measured ones, and DD-PBE0's and HISS's are 8 to 9% over."], "members": [{"member": "cell 1, site 165", "note": "Its defect led to a lower form of the cell.", "r²SCAN": 2.0, "HSE06": 2.19, "DD-PBE0": 2.76, "HISS": 3.08, "HSE06, relaxed": 2.25}, {"member": "cell 2, site 102", "r²SCAN": 1.98, "HSE06": 2.21, "DD-PBE0": 2.77, "HISS": 3.06, "HSE06, relaxed": 2.31}, {"member": "cell 3, site 150", "r²SCAN": 1.98, "HSE06": 2.24, "DD-PBE0": 2.8, "HISS": 3.24, "HSE06, relaxed": 2.29}, {"member": "cell 4, site 144", "r²SCAN": 1.76, "HSE06": 1.88, "DD-PBE0": 2.44, "HISS": 2.65, "HSE06, relaxed": 1.93}, {"member": "cell 5, site 169", "r²SCAN": 1.69, "HSE06": 1.84, "DD-PBE0": 2.41, "HISS": 2.6, "HSE06, relaxed": 1.91}, {"member": "cell 6, site 100", "r²SCAN": 1.45, "HSE06": 1.81, "DD-PBE0": 2.36, "HISS": 2.87, "HSE06, relaxed": 1.84}, {"member": "cell 7, site 152", "note": "Its defect led to a lower form of the cell.", "r²SCAN": 0.68, "HSE06": 0.73, "DD-PBE0": 1.29, "HISS": 1.47, "HSE06, relaxed": 0.81}], "agreement": {"margin": 0.05, "all methods": {"on_each_member's_sign": {"agree": 7, "disagree": 0}, "on_each_pair's_order": {"agree": 15, "disagree": 2, "too_close_to_tell": 4}}, "HSE06 against r²SCAN": {"on_each_member's_sign": {"agree": 7, "disagree": 0}, "on_each_pair's_order": {"agree": 16, "disagree": 0, "too_close_to_tell": 5}, "mean_difference": 0.194, "mean_absolute_difference_as_percent_of_the_mean_size": 11.8, "mean_absolute_difference_in_changes_between_members_as_percent_of_their_mean_size": 24.3}, "DD-PBE0 against r²SCAN": {"on_each_member's_sign": {"agree": 7, "disagree": 0}, "on_each_pair's_order": {"agree": 16, "disagree": 0, "too_close_to_tell": 5}, "mean_difference": 0.756, "mean_absolute_difference_as_percent_of_the_mean_size": 45.8, "mean_absolute_difference_in_changes_between_members_as_percent_of_their_mean_size": 23.5}, "HISS against r²SCAN": {"on_each_member's_sign": {"agree": 7, "disagree": 0}, "on_each_pair's_order": {"agree": 15, "disagree": 2, "too_close_to_tell": 4}, "mean_difference": 1.06, "mean_absolute_difference_as_percent_of_the_mean_size": 64.4, "mean_absolute_difference_in_changes_between_members_as_percent_of_their_mean_size": 52.7}, "HSE06, relaxed against r²SCAN": {"on_each_member's_sign": {"agree": 7, "disagree": 0}, "on_each_pair's_order": {"agree": 17, "disagree": 0, "too_close_to_tell": 4}, "mean_difference": 0.257, "mean_absolute_difference_as_percent_of_the_mean_size": 15.6, "mean_absolute_difference_in_changes_between_members_as_percent_of_their_mean_size": 22.4}}}, {"quantity": "the formation energy at charge +1, in eV", "methods_and_checks": ["Plane-wave PAW DFT in our DFT code, in periodic amorphous cells of about 72 metal atoms that a learned potential quenched and r²SCAN relaxed. r²SCAN found the structures, and the hybrids are single points there. DD-PBE0 has 1/ε∞ of exact exchange, and HISS is a double range-separated hybrid. Each site is an O that was chosen for having the largest share of its cell's highest filled level in r²SCAN. \"HSE06, relaxed\" is no single point, but has each structure converged again in HSE06. At each charge DFT relaxed starting structures about the site. Where a first round of those gave a form of the wanted sort, with an even number of electrons, a learned potential proposed more. The lowest form of that sort was taken, which needn't be the lowest in the cell. Where hops were searched, it then settled, step by step, into any lower minimum that it reaches with its charge kept, either over less than 0.2 eV or, if that minimum is no hop away, by a way no higher than its lowest hop. The film wasn't annealed about it. No atom comes or goes, and charge 0 is the perfect film. At +2 two O are bonded, as a peroxide. The first starts lay within about 3.5 Å of the chosen O, and were followed wherever they relaxed to. At +1 one hole is trapped, within 4.2 Å of the chosen O, and may lie on other atoms. A single hole counts as trapped if two atoms have at least 0.45 of its spin in r²SCAN, by Hirshfeld's moments. r²SCAN tends to spread a hole, and to distort the film too little about it. It may find none where a hybrid would, and the hybrids' single points may bind one too weakly. That, or a missed form, would make the correlation energy U too low. So a hole was also relaxed in HSE06 directly, with the metals pushed back from one O near the defect, and the spin set there. It began from r²SCAN's lowest minimum, or from the form with no hole, and r²SCAN's starts may include its result. In \"HSE06, relaxed\", levels and comparisons between sites take the lower of the two forms, unless that hole went over 4.2 Å away. Where it's over 0.1 eV the lower, those comparisons leave out the other methods' values that involve this charge, as a film's means always do. They leave out those values in every method where HSE06's hole didn't stay at the defect, and r²SCAN's lies over 0.2 eV above one that spread or went elsewhere. A formation energy has the Fermi level at the same method's conduction edge and has Kumagai and Oba's correction for a charge's images. A level (q/q′) is the Fermi level at which those charges' lowest forms tie. Unless they say otherwise, levels are counted from the same method's conduction edge in the perfect cell, with its atoms at rest, so a positive one is in the band. The valence edge is that cell's highest filled level, and a level under it means that the holes would rather be in the band. Two charges' forms may lie at different places, and what is calculated from both then includes the energy of that move. A site that has no such form, as one that traps nothing, has no value. At 30 sites of ten such defects in three compositions, r²SCAN's search was repeated with up to twice the starts and other random shakes. Of their 55 forms, 51 kept their energy within 0.05 eV. The other four differed by 0.3 to 0.5 eV (20 to 35% of r²SCAN's mean gap), two each way, so a search can miss a lower form. In cells four times as large, relaxed again in r²SCAN at the lower cutoff and with no new search, 55 formation energies moved by 0.13 eV, and 39 levels by 0.12 (root mean squares; both about 9% of that gap). Those of charged added O, of two holes and of two trapped electrons moved by up to 0.5. One lone hole spread further there. At the same structures, 16 r²SCAN levels differed in VASP by 0.04 eV, and 47 formation energies by 0.08 (root mean squares; 3 and 6% of that gap). From each method's conduction edge, 27 two-electron levels of added O, and of N, F or Cl in an O's place, lay on average 0.60 eV higher in r²SCAN than in the RPA with G₀W₀'s edge, and 0.42 higher in HSE06 (20 and 14% of G₀W₀'s gap). DD-PBE0's and HISS's differed from the RPA's by 2 and 4% of it (root mean squares). No energy or level of this defect in an amorphous film was compared with a measurement, so those and their trends with composition are unchecked. We found no sound measured energy of a peroxide of In, Ga or Zn. In crystals, the enthalpies of making Li₂O₂, SrO₂ and BaO₂ from their metals' oxides and O₂ were compared with measured ones, at 298 K and with r²SCAN's harmonic modes. HSE06's were too high by 0.29 eV for each added O (a root mean square; 49% of their size), which misses our bar of 0.2 eV, DD-PBE0's by 49%, HISS's by 41% and r²SCAN's by 27%. HSE06's changes between metals were off by 17% of the measured changes, within our bar of 50%. In crystalline β-Ga₂O₃ a spin resonance is put down to a hole that traps itself on one O, though that is disputed. r²SCAN's search found none there, which is a miss. HSE06's direct relaxation was added after that, and so doesn't count, but traps one, with its level 0.14 eV (3% of the gap) over the valence edge. HSE06's gap of amorphous InGaZnO₄ is 21% under measured ones, and DD-PBE0's and HISS's are 8 to 9% over."], "members": [{"member": "cell 1, site 165", "note": "Its defect led to a lower form of the cell.", "r²SCAN": 1.07, "HSE06": 1.35, "DD-PBE0": 1.63, "HISS": 1.79, "HSE06, relaxed": 1.38}, {"member": "cell 2, site 102", "r²SCAN": 0.92, "HSE06": 1.33, "DD-PBE0": 1.61, "HISS": 1.82, "HSE06, relaxed": 1.34}, {"member": "cell 3, site 150", "HSE06, relaxed": 1.55}, {"member": "cell 4, site 144", "r²SCAN": 0.77, "HSE06": 1.27, "DD-PBE0": 1.55, "HISS": 1.82, "HSE06, relaxed": 1.26}, {"member": "cell 5, site 169", "r²SCAN": 0.78, "HSE06": 1.37, "DD-PBE0": 1.67, "HISS": 2.0, "HSE06, relaxed": 1.2}, {"member": "cell 6, site 100", "r²SCAN": 0.93, "HSE06": 1.36, "DD-PBE0": 1.64, "HISS": 1.94, "HSE06, relaxed": 1.34}, {"member": "cell 7, site 152", "note": "Its defect led to a lower form of the cell.", "HSE06, relaxed": 1.75}], "agreement": {"margin": 0.05, "all methods": {"on_each_member's_sign": {"agree": 5, "disagree": 0}, "on_each_pair's_order": {"agree": 1, "disagree": 5, "too_close_to_tell": 4}}, "r²SCAN against HSE06, relaxed": {"on_each_member's_sign": {"agree": 5, "disagree": 0}, "on_each_pair's_order": {"agree": 6, "disagree": 0, "too_close_to_tell": 4}, "mean_difference": -0.41, "mean_absolute_difference_as_percent_of_the_mean_size": 31.4, "mean_absolute_difference_in_changes_between_members_as_percent_of_their_mean_size": 84.1}, "HSE06 against HSE06, relaxed": {"on_each_member's_sign": {"agree": 5, "disagree": 0}, "on_each_pair's_order": {"agree": 3, "disagree": 1, "too_close_to_tell": 6}, "mean_difference": 0.032, "mean_absolute_difference_as_percent_of_the_mean_size": 3.7, "mean_absolute_difference_in_changes_between_members_as_percent_of_their_mean_size": 97.7}, "DD-PBE0 against HSE06, relaxed": {"on_each_member's_sign": {"agree": 5, "disagree": 0}, "on_each_pair's_order": {"agree": 3, "disagree": 2, "too_close_to_tell": 5}, "mean_difference": 0.316, "mean_absolute_difference_as_percent_of_the_mean_size": 24.2, "mean_absolute_difference_in_changes_between_members_as_percent_of_their_mean_size": 106.8}, "HISS against HSE06, relaxed": {"on_each_member's_sign": {"agree": 5, "disagree": 0}, "on_each_pair's_order": {"agree": 1, "disagree": 4, "too_close_to_tell": 5}, "mean_difference": 0.57, "mean_absolute_difference_as_percent_of_the_mean_size": 43.7, "mean_absolute_difference_in_changes_between_members_as_percent_of_their_mean_size": 204.5}}}]}